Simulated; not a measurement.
{"step": "Ge• + HF → Ge–F + H", "site": "a dangling bond on Ge, backed by three Ge", "place": "0.7 Å into the Ge from interface 1, Ge(001) under SiO₂", "stack": "SiO₂ on Ge(001)", "series": ["a molecule that passivates one dangling bond and frees an H atom (at H97, a dangling bond on Ge, backed by three Ge) in a stack of SiO₂ on Ge(001), by the molecule", "the step X• + HF → X–F + H (X is the site's own atom), at the dangling bonds in a stack of SiO₂ on Ge(001)"], "model": "The clean cell has 201 atoms and is 11.4 × 11.4 Å in the plane. It repeats 17 Å of Ge and 12 Å of amorphous SiO₂, with no vacuum. In the plane the Ge has r²SCAN's lattice constant (a = 5.677 Å). The film is one small, fully bonded network of about 2.2 g/cm³, which stands in for the glass. The channel's atoms with one, two and three bonds to O number 2, 5 and 0 at interface 1, and 2, 6 and 0 at interface 2. The cell is one of 48 networks that were annealed by switching bonds under a model of springs, with four H atoms on chosen sorts of site. The learned potential PET-MAD relaxed the lowest, and r²SCAN chose among eight for a low energy, a clean gap, a small field in the channel and a usual density. The cell was aged until 47 anneals and pushes with PET-MAD proposed nothing that r²SCAN put 0.01 eV lower. r²SCAN then relaxed its atoms and its period. A real interface has many local structures, and this is only one.", "method": "Plane-wave PAW DFT in our DFT code, with waves that fade out about a cutoff of 510 eV and end at 561, the one k-point (¼, ¼, ¼) and 0.01 eV of Gaussian smearing. A model of springs sketched routes for this step, with its possible partners and the sides from which they meet. A learned potential followed those, and proposed 3 routes. The meta-GGA r²SCAN took a single point at each one's top, and relaxed the ends of each, with all atoms free in a fixed lattice. It ran a climbing-image nudged elastic band of five inner images on 2 of them, and the one with about the lowest top is given, with a preference for the named bonds and for low ends. The screened hybrid HSE06 then relaxed that route's ends and band again. The values in the double range-separated hybrid HISS and the long-range corrected hybrid LC-ωPBE are single points on HSE06's structures. The values in r²SCAN+rVV10 and the GGA RPBE are single points on r²SCAN's structures. The periodic images of each stage's fitted dipole are removed by this study's own model of layered dielectrics. Every functional's start, top and end were solved with a search for lower electronic states. This is one step at one site of one model, and another mechanism can be lower. The energies have no vibrations, tunnelling or temperature.", "known_errors": "Against 10 measured activation energies of H₂'s reaction with dangling bonds and of the H's loss, with zero-point terms, HSE06 was 0.35 eV off on average (16% of their size). That missed our marks, but beat predicting no change between like cases. The others' mean misses were: HISS 0.36 eV (17%), r²SCAN 0.39 eV (18%). At the Si and Ge of a channel, its barriers counted from H₂ in the gas were on average 0.33 eV too low (21%), and its energies to free an H atom 0.48 eV too high (18%). Some of the measured barriers count from H₂ dissolved in the oxide, which could move that first error by 0.1 eV (6%) either way. Those are all in Si, SiGe, SiC or SiO₂, and no other material's, passivant's or step's energy was checked. In 162 cases drawn at random, a wider search from another seed found a top over 0.1 eV lower in r²SCAN for 11, by up to 1.05 eV (65% of its barrier). In 124 cases, VASP's r²SCAN barrier on the same structures differed by 0.01 eV on average (0.9%). A site alone was relaxed once from the clean stack's structure, with no search for lower forms. ", "notes": ["In HSE06 and r²SCAN the H that is given off ends bonded to Ge83, and not as a free atom.", "In HSE06 and r²SCAN the program warned that an end may lie above its minimum, which would make the barrier from it too low."], "conventions": "The reaction energy is the end's less the start's. Each is this route's own local minimum, with the reactants or the products side by side, and their lowest form can lie well under it. Atoms keep their numbers in the clean stack, but for added ones and the site's own H, which follow those, and z runs across the layers. Each near atom is given in one periodic image, so a bond may cross the cell's edge. An IAO charge is an atom's charge in our DFT code's intrinsic atomic orbitals.", "bonds_in_HSE06": {"broken": ["Ge75–Ge83", "F202–H203"], "formed": ["Ge83–H203", "Ge92–F202"]}, "barrier_eV": {"HSE06": 1.86, "HISS": 2.0, "LC-ωPBE": 1.9, "r²SCAN": 1.76, "r²SCAN+rVV10": 1.76, "RPBE": 1.75}, "reverse_barrier_eV": {"HSE06": 1.18, "HISS": 1.36, "LC-ωPBE": 1.5, "r²SCAN": 1.19, "r²SCAN+rVV10": 1.18, "RPBE": 1.04}, "reaction_energy_eV": {"HSE06": 0.69, "HISS": 0.64, "LC-ωPBE": 0.4, "r²SCAN": 0.57, "r²SCAN+rVV10": 0.58, "RPBE": 0.7}, "eV over the neutral dangling bond alone and HF in the gas": {"start": {"HSE06": -0.1, "HISS": -0.12, "LC-ωPBE": -0.06, "r²SCAN": -0.26, "r²SCAN+rVV10": -0.41, "RPBE": 0.17}, "top": {"HSE06": 1.76, "HISS": 1.88, "LC-ωPBE": 1.84, "r²SCAN": 1.5, "r²SCAN+rVV10": 1.35, "RPBE": 1.91}, "end": {"HSE06": 0.59, "HISS": 0.52, "LC-ωPBE": 0.34, "r²SCAN": 0.31, "r²SCAN+rVV10": 0.17, "RPBE": 0.87}}, "eV over the neutral passivated site alone and a free H atom": {"start": {"HSE06": -1.51, "HISS": -1.43, "LC-ωPBE": -1.2, "r²SCAN": -1.57, "r²SCAN+rVV10": -1.63, "RPBE": -1.51}, "top": {"HSE06": 0.35, "HISS": 0.57, "LC-ωPBE": 0.7, "r²SCAN": 0.19, "r²SCAN+rVV10": 0.13, "RPBE": 0.24}, "end": {"HSE06": -0.83, "HISS": -0.79, "LC-ωPBE": -0.79, "r²SCAN": -1.0, "r²SCAN+rVV10": -1.05, "RPBE": -0.81}}, "reaction_energy_between_the_separated_parts_eV": {"HSE06": 1.42, "HISS": 1.31, "LC-ωPBE": 1.14, "r²SCAN": 1.31, "r²SCAN+rVV10": 1.22, "RPBE": 1.68}, "agreement_of_the_functionals": {"spread_of_the_barrier": "0.25 eV, or 13% of HSE06's barrier", "all_give_the_reaction_energy_one_sign": true}, "paths": {"HSE06": {"distance_along_it_angstrom": [0.0, 3.5, 5.27, 6.71, 8.68, 11.92, 13.91], "uncorrected_energy_eV": [0.0, -0.02, 0.04, 0.0, 0.06, 1.86, 0.69], "lengths_angstrom": {"Ge75–Ge83": [2.49, 2.49, 2.49, 2.49, 2.49, 2.54, 3.45], "Ge83–H203": [3.46, 5.01, 4.29, 4.4, 3.74, 1.83, 1.54], "Ge92–F202": [3.11, 5.65, 4.61, 4.58, 3.53, 1.92, 1.75], "F202–H203": [0.95, 0.93, 0.93, 0.93, 0.94, 1.27, 3.15]}}, "r²SCAN": {"distance_along_it_angstrom": [0.0, 2.09, 2.78, 5.28, 7.1, 8.48, 10.42], "uncorrected_energy_eV": [0.0, 0.06, 0.0, 0.0, 0.48, 1.76, 0.57], "lengths_angstrom": {"Ge75–Ge83": [2.49, 2.5, 2.49, 2.49, 2.47, 2.55, 3.45], "Ge83–H203": [3.45, 4.22, 4.4, 3.44, 2.93, 1.85, 1.54], "Ge92–F202": [3.07, 4.54, 4.56, 3.04, 2.56, 1.94, 1.76], "F202–H203": [0.96, 0.93, 0.93, 0.96, 0.93, 1.26, 3.14]}}}, "hydrogen's_vibrations_in_r²SCAN": {"moving_atoms_with_all_others_held": ["H203"], "harmonic_modes_per_cm": {"start": [729, 887, 3195], "top": ["1109i", 653, 982], "end": [539, 625, 2063]}, "zero_point_energy_to_add_eV": {"barrier": {"H": -0.197, "D": -0.139}, "reverse_barrier": {"H": -0.099, "D": -0.07}, "reaction_energy": {"H": -0.098, "D": -0.069}}}, "rates": {"about": "Estimates as (kT/h) exp(−barrier/kT), with any zero-point term above, and with no entropy or tunnelling. They are for atoms that already lie as at that end, so the supply of a reactant isn't in them. A barrier under 0.15 eV has none, nor has a path with no top between its ends, or an end that is held or that lies over a dip. The isotope ratio is from the harmonic partition functions of the modes above. An error of 0.1 eV is a factor of 18 at 125 °C, and of 6 at 400 °C.", "forward at 125 °C": {"log10_per_second": {"HSE06": -8.1, "HISS": -9.9, "LC-ωPBE": -8.6, "r²SCAN": -6.9, "r²SCAN+rVV10": -6.9, "RPBE": -6.7}, "spread_in_decades": 3.2, "rate_over_that_with_D_for_every_moving_H": 5.3}, "forward at 400 °C": {"log10_per_second": {"HSE06": 0.7, "HISS": -0.4, "LC-ωPBE": 0.4, "r²SCAN": 1.4, "r²SCAN+rVV10": 1.4, "RPBE": 1.5}, "spread_in_decades": 1.9, "rate_over_that_with_D_for_every_moving_H": 2.7}, "reverse at 125 °C": {"log10_per_second": {"HSE06": -0.8, "HISS": -3.0, "LC-ωPBE": -4.8, "r²SCAN": -0.9, "r²SCAN+rVV10": -0.8, "RPBE": 1.0}, "spread_in_decades": 5.8, "rate_over_that_with_D_for_every_moving_H": 2.5}, "reverse at 400 °C": {"log10_per_second": {"HSE06": 5.1, "HISS": 3.7, "LC-ωPBE": 2.7, "r²SCAN": 5.0, "r²SCAN+rVV10": 5.1, "RPBE": 6.1}, "spread_in_decades": 3.4, "rate_over_that_with_D_for_every_moving_H": 1.8}}, "electrons_in_HSE06": {"gap of Ge, eV": 0.67, "start": {"iao_charges": {"F202": -0.53, "H203": 0.45, "Ge92": 0.07}, "hirshfeld_spins": {"Ge92": 0.51}, "localised orbitals over the valence edge of Ge": [{"eV": -0.66, "spin": "up", "filling": 1.0, "largest_shares": {"Ge92": 0.27, "Ge84": 0.05, "Ge76": 0.05, "Ge91": 0.04}}, {"eV": 0.49, "spin": "down", "filling": 0.0, "largest_shares": {"Ge92": 0.32, "Ge91": 0.07, "Ge84": 0.06}}]}, "top": {"iao_charges": {"F202": -0.46, "H203": 0.26, "Ge92": 0.35}, "hirshfeld_spins": {"Ge92": 0.22, "H203": 0.08, "Ge89": 0.06, "Ge83": 0.06}, "localised orbitals over the valence edge of Ge": [{"eV": 0.28, "spin": "up", "filling": 1.0, "largest_shares": {"Ge92": 0.19, "H203": 0.09, "Ge89": 0.06, "Ge75": 0.05}}, {"eV": 0.96, "spin": "down", "filling": 0.0, "largest_shares": {"Ge92": 0.13, "H203": 0.06, "Ge91": 0.04, "Ge89": 0.04}}]}, "end": {"iao_charges": {"F202": -0.52, "H203": -0.01, "Ge92": 0.54}, "hirshfeld_spins": {"Ge75": 0.44}, "localised orbitals over the valence edge of Ge": [{"eV": 0.4, "spin": "down", "filling": 0.0, "largest_shares": {"Ge75": 0.35, "Ge72": 0.06, "Ge67": 0.05}}]}}, "ends_in_HSE06": {"start": [{"atom": "F202", "bonds_angstrom": {"H203": 0.952}}, {"atom": "H203", "bonds_angstrom": {"F202": 0.952}}, {"atom": "Ge92", "bonds_angstrom": {"Ge83": 2.454, "Ge84": 2.464, "Ge91": 2.519}, "bond_angles_degrees": [102.4, 107.2, 107.4]}], "end": [{"atom": "F202", "bonds_angstrom": {"Ge92": 1.751}}, {"atom": "H203", "bonds_angstrom": {"Ge83": 1.541}}, {"atom": "Ge92", "bonds_angstrom": {"F202": 1.751, "Ge83": 2.452, "Ge84": 2.462, "Ge91": 2.507}, "bond_angles_degrees": [101.7, 103.7, 106.2, 109.5, 112.0, 121.9]}]}, "near_atoms_in_HSE06_angstrom": {"start": {"H203": [1.03, 1.07, 1.17], "F202": [0.08, 0.98, 1.2], "Ge83": [-0.77, 0.26, -1.67], "Ge92": [0.13, -1.66, -0.43], "O195": [2.55, 0.97, 1.08], "Ge89": [-2.48, 1.42, -0.29], "O137": [-2.38, 1.96, 1.39], "Ge74": [0.64, 1.68, -3.12], "Si109": [3.13, -0.11, 2.17], "Ge84": [2.04, -2.54, -1.72], "O196": [1.99, -0.69, 3.14], "Ge93": [3.49, 1.76, -0.28], "O180": [-2.29, -0.2, 3.04], "Ge91": [-1.73, -3.35, -0.62], "Ge75": [-2.15, -1.01, -3.32], "O136": [3.73, -1.31, 1.29], "Si120": [-2.94, 1.25, 2.73], "Ge82": [2.09, 3.12, -1.77], "O166": [-1.26, -2.6, 3.05], "O176": [0.36, 4.2, 1.03], "Si103": [-1.55, -1.28, 3.94], "O172": [-2.58, -3.49, 0.95], "O201": [-0.19, -0.62, 4.5], "Ge90": [0.95, 4.86, -0.51], "Si129": [-1.92, -3.91, 2.35], "Ge76": [0.68, -3.97, -3.22]}, "top, those over 0.1 Å from the start": {"H203": [0.0, 0.0, 0.0], "F202": [0.27, -0.93, 0.81], "Ge83": [-0.7, 0.4, -1.64], "Ge92": [0.07, -1.89, -0.84], "O137": [-2.17, 1.88, 1.4], "Ge84": [2.17, -2.62, -1.75], "O196": [2.01, -0.57, 3.22], "Ge91": [-1.82, -3.47, -0.6], "O136": [3.59, -1.41, 1.34]}, "end, those over 0.1 Å from the start": {"H203": [0.63, 1.34, -0.04], "F202": [0.51, -1.6, 1.12], "Ge83": [-0.32, 0.71, -1.08], "Ge92": [0.07, -1.66, -0.58], "O137": [-2.29, 1.94, 1.45], "O196": [2.0, -0.58, 3.23], "Ge75": [-2.17, -1.09, -3.38], "O166": [-1.31, -2.64, 3.13]}}, "other_routes_in_r²SCAN": ["Its top lies 0.75 eV under the given one's, and in it Ge86–Ge89 also breaks, Ge89–F202 also forms and Ge92–F202 doesn't change as named."], "run_times": ["r²SCAN relaxation in our DFT code (201 atoms): 65 s on 16 vCPUs (AMD EPYC).", "r²SCAN single point with a search for lower states in our DFT code, 2 runs (200 to 201 atoms): 143 to 298 s each on 16 vCPUs (AMD EPYC, Intel Xeon).", "sketches of the reaction's routes from a model of springs: 6 s on 2 vCPUs (AMD EPYC).", "searches for saddles and their ends with a learned potential, and not DFT (202 atoms): 53 s on one shared H100.", "r²SCAN single point in our DFT code, 3 runs (202 atoms): 79 to 167 s each on 16 vCPUs (AMD EPYC, Intel Xeon).", "r²SCAN relaxation of a reaction's end in our DFT code, 7 runs (200 to 202 atoms): 279 to 622 s each on 16 vCPUs (AMD EPYC, Intel Xeon, Intel Xeon Platinum 8488C).", "r²SCAN elastic band in our DFT code, 2 runs (202 atoms): 2,378 to 3,758 s each on 32 vCPUs (AMD EPYC, Intel Xeon).", "r²SCAN single point with a search for lower states in our DFT code, 4 runs (201 to 202 atoms): 13 to 17 s each on one H100.", "r²SCAN relaxation of a reaction's end in our DFT code (201 atoms): 12 s on one H100.", "HSE06 relaxation in our DFT code (201 atoms): 404 s on 16 vCPUs (AMD EPYC).", "HSE06 single point with a search for lower states in our DFT code (201 atoms): 45 s on one H200.", "HSE06 relaxation of a reaction's end in our DFT code, 4 runs (200 to 202 atoms): 17 to 31 s each on one H100.", "HSE06 elastic band in our DFT code (202 atoms): 341 s on one H100.", "HSE06 single point with a search for lower states in our DFT code, 5 runs (200 to 202 atoms): 40 to 73 s each on one H100.", "HISS single point with a search for lower states in our DFT code, 5 runs (200 to 202 atoms): 60 to 75 s each on one H100.", "HISS single point with a search for lower states in our DFT code (201 atoms): 64 s on one H200.", "RPBE single point with a search for lower states in our DFT code, 4 runs (201 to 202 atoms): 11 to 22 s each on one H100.", "RPBE single point with a search for lower states in our DFT code, 2 runs (200 to 201 atoms): 133 to 206 s each on 16 vCPUs (AMD EPYC, Intel Xeon).", "r²SCAN+rVV10 single point with a search for lower states in our DFT code, 4 runs (201 to 202 atoms): 13 to 25 s each on one H100.", "r²SCAN+rVV10 single point with a search for lower states in our DFT code, 2 runs (200 to 201 atoms): 308 to 359 s each on 16 vCPUs (AMD EPYC 9755, Intel Xeon).", "LC-ωPBE single point with a search for lower states in our DFT code, 6 runs (200 to 202 atoms): 75 to 135 s each on one H100.", "r²SCAN displacements of hydrogen in our DFT code, 3 runs (202 atoms): 600 to 1,227 s each on 16 vCPUs (AMD EPYC, Intel Xeon)."]}